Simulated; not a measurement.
{"material": "CuAl on 3C-SiC(001)", "family": "contacts to silicon carbide", "design": {"semiconductor": "3C-SiC", "face": "(001)", "contact": "CuAl"}, "name": "CuAl on 3C-SiC(001)", "semiconductor": "3C-SiC", "semiconductor_face": "(001)", "contact": "CuAl", "contact_structure": "relaxed from COD 9017528", "contact_space_group": "C2/m", "spin": "none, so any magnetic order is left out", "terminating_element": null, "segregated_element": null, "method": "Periodic cells of alternating semiconductor and contact, each with two interfaces and its own orientation of the contact, which takes the strain. The learned potential PET-MAD chose each cell's endings and arrangement. Our DFT code then relaxed all but the semiconductor's middle in r²SCAN (PAW, 480 eV). A barrier joins r²SCAN's Fermi level to the bulk's HSE06 band edges through the electrostatic potential in that middle, with spin–orbit coupling in the valence edge. It and the interface energy are means of the cell's two interfaces. The interface energy is against the bulk semiconductor and the strained contact, whose strain energy is the learned potential's, at the chemical potentials given, which are in the middle of any range that is left free, and against the pure element for any added atoms. That with no reservoir has each cell at the potentials that favour it least, of those that the two crystals allow. A relaxation has settled once its forces are under 0.12 eV/Å and the next step promises under 0.03 eV, or once they are under 0.35 eV/Å and two steps have gained under 0.03 eV.", "check_against_measurements": {"summary": "This method failed its comparison with measurements on such contacts. Against 8 published barriers of cleanly laid or reacted contacts on bare 6H-SiC, it was 0.39 eV off (root mean square), and 0.18 eV too high on average. Seven more, on oxygen-covered 3C-SiC, were 0.71 eV too low. Over all 15, the difference between two contacts was 0.51 eV off, which is worse than the 0.41 eV of predicting none, and had the right sign in only 12 of 23 pairs that differ by 0.2 eV or more. Most compounds, and interface energies, are unchecked. The calculated gaps are 0.11 to 0.14 eV under the measured ones in Hara's thesis (Kyoto University). So these values are this method's, and aren't known to be a real contact's.", "properties": {}}, "notes": ["every interface is clean and at 0 K; the search lets the outer 3 to 4 Å of each crystal mix, which for a reactive metal can take up most or all of the contact, as that may be only 11 Å thick", "the search is short and can miss the lowest arrangement, and the barriers have no image lowering or band bending", "the k-mesh is shifted to leave out the zone's centre, so states at a band's very edge aren't sampled; a negative barrier means that the Fermi level lies in the band, and its size is rough", "VASP supplied the band edges' small steps from the k-mesh to the true extrema, and the spin–orbit shift"], "electron_barrier_eV": 0.48, "hole_barrier_eV": 1.74, "hse06_band_gap_eV": 2.22, "interface_energy_J_per_m2": 2.2, "interface_energy_with_no_reservoir_J_per_m2": 2.59, "values_are": "means over the cells", "cells_without_a_result": 0, "barrier_standard_error_eV": 0.14, "barrier_standard_error_is": "from the 0.27 eV by which such a contact's cells usually scatter", "chemical_potentials_against_the_elements_eV": {"Si": -0.36, "C": -0.36, "Cu": -0.24, "Al": -0.24}, "cells": [{"contact_face": "(001)", "contact_strains_percent": [2.8, 0.9], "area_angstrom2": 75.8, "formula": "C72Al38Cu42Si79", "electron_barrier_eV": 0.55, "hole_barrier_eV": 1.67, "interface_energy_J_per_m2": 2.14, "k_mesh": [4, 4, 1], "largest_force_eV_per_angstrom": 0.085, "relaxation_settled": true, "thickest_mixed_layer_angstrom": 0.0, "contact_atoms": 80, "contact_atoms_over_3.6_angstrom_from_the_semiconductors": 53, "structure_from_the_learned_potential": {"lattice_angstrom": [[6.157, 6.157, 0.0], [-6.157, 6.157, 0.0], [2.059, -1.717, 36.311]], "species": ["Cu", "Cu", "Cu", "Al", "Cu", "Al", "Al", "Cu", "Cu", "Al", "Al", "Cu", "Cu", "Al", "Al", "Al", "Al", "Cu", "Cu", "Cu", "Cu", "Si", "Si", "Si", "Si", "Si", "Si", "Si", "Si", "C", "C", "C", "C", "C", "C", "C", "C", "Si", "Si", "Si", "Si", "Si", "Si", "Si", "Si", "C", "C", "C", "C", "C", "C", "C", "C", "Si", "Si", "Si", "Si", "Si", "Si", "Si", "Si", "C", "C", "C", "C", "C", "C", "C", "C", "Si", "Si", "Si", "Si", "Si", "Si", "Si", "Si", "C", "C", "C", "C", "C", "C", "C", "C", "Si", "Si", "Si", "Si", "Si", "Si", "Si", "Si", "C", "C", "C", "C", "C", "C", "C", "C", "Si", "Si", "Si", "Si", "Si", "Si", "Si", "Si", "C", "C", "C", "C", "C", "C", "C", "C", "Si", "Si", "Si", "Si", "Si", "Si", "Si", "Si", "C", "C", "C", "C", "C", "C", "C", "C", "Si", "Si", "Si", "Si", "Si", "Si", "Si", "Si", "C", "C", "C", "C", "C", "C", "C", "C", "Si", "Si", "Si", "Si", "Si", "Si", "Si", "Si", "C", "C", "C", "C", "C", "C", "C", "C", "Si", "Si", "Si", "Si", "Si", "Si", "Si", "Al", "Cu", "Cu", "Cu", "Cu", "Cu", "Cu", "Cu", "Al", "Cu", "Cu", "Al", "Al", "Al", "Al", "Al", "Al", "Cu", "Cu", "Cu", "Al", "Al", "Al", "Al", "Al", "Al", "Cu", "Cu", "Cu", "Cu", "Cu", "Cu", "Al", "Al", "Al", "Cu", "Cu", "Cu", "Cu", "Cu", "Cu", "Al", "Al", "Al", "Al", "Al", "Al", "Cu", "Cu", "Cu", "Al", "Al", "Al", "Al", "Al", "Al", "Cu", "Cu", "Cu"], "cartesian_positions_angstrom": [[-4.049, 4.63, -14.94], [4.037, 4.63, -14.933], [-0.005, 4.712, -14.711], [-0.004, 9.51, -14.435], [-0.003, 1.807, -14.454], [2.019, 3.146, -14.219], [-2.029, 3.144, -14.218], [-2.01, 7.858, -14.276], [1.99, 7.857, -14.265], [4.466, 6.461, -13.349], [-4.466, 6.465, -13.355], [-2.058, 5.455, -13.204], [2.044, 5.455, -13.188], [-0.012, 7.087, -12.826], [2.054, 9.932, -12.608], [-2.065, 9.933, -12.605], [-0.006, 4.139, -12.228], [2.874, 7.709, -12.04], [-2.867, 7.703, -12.042], [-0.002, 1.553, -12.067], [-0.004, 11.144, -11.987], [1.864, 4.634, -10.418], [-1.866, 4.632, -10.416], [-4.578, 7.704, -10.394], [4.576, 7.705, -10.39], [-1.382, 7.714, -10.317], [1.385, 7.715, -10.317], [-4.416, 4.608, -10.275], [4.416, 4.607, -10.273], [1.574, 3.085, -9.297], [-1.576, 3.084, -9.294], [-1.537, 6.146, -9.28], [1.536, 6.146, -9.281], [-4.606, 6.189, -9.261], [4.604, 6.188, -9.259], [-1.514, 9.235, -9.204], [1.513, 9.236, -9.203], [-0.0, 3.098, -8.233], [-0.0, 6.128, -8.194], [0.0, 0.014, -8.186], [-3.067, 6.174, -8.167], [3.066, 6.174, -8.167], [-3.077, 9.228, -8.159], [3.076, 9.228, -8.158], [0.0, 9.252, -8.125], [-0.0, 1.56, -7.112], [-0.0, 4.606, -7.096], [-0.001, 7.68, -7.084], [-3.078, 4.625, -7.084], [3.076, 4.625, -7.085], [-0.001, 10.801, -7.071], [-3.077, 7.698, -7.07], [3.076, 7.698, -7.069], [1.533, 1.545, -5.996], [-1.534, 1.545, -5.996], [1.536, 4.616, -5.994], [-1.536, 4.615, -5.994], [4.615, 4.628, -5.986], [1.535, 7.692, -5.985], [-4.616, 4.628, -5.986], [-1.536, 7.692, -5.985], [-1.538, 3.08, -4.902], [-1.538, 6.153, -4.9], [-4.619, 6.165, -4.9], [1.538, 3.079, -4.902], [1.538, 6.154, -4.899], [1.538, 9.239, -4.902], [-1.538, 9.239, -4.902], [4.618, 6.165, -4.9], [0.0, 0.0, -3.81], [0.0, 3.079, -3.81], [-3.079, 3.079, -3.81], [-3.079, 6.157, -3.81], [3.079, 3.079, -3.81], [3.079, 6.157, -3.81], [0.0, 6.157, -3.81], [0.0, 9.236, -3.81], [0.0, 1.539, -2.721], [0.0, 4.618, -2.721], [-3.079, 4.618, -2.721], [-3.079, 7.696, -2.721], [3.079, 4.618, -2.721], [3.079, 7.696, -2.721], [0.0, 7.696, -2.721], [0.0, 10.775, -2.721], [1.539, 10.775, -1.633], [1.539, 1.539, -1.633], [4.618, 7.696, -1.633], [-1.539, 4.618, -1.633], [-1.539, 7.696, -1.633], [4.618, 4.618, -1.633], [1.539, 4.618, -1.633], [1.539, 7.696, -1.633], [-4.618, 6.157, -0.544], [1.539, 3.079, -0.544], [-1.539, 3.079, -0.544], [-1.539, 6.157, -0.544], [-1.539, 9.236, -0.544], [4.618, 6.157, -0.544], [1.539, 6.157, -0.544], [1.539, 9.236, -0.544], [-3.079, 3.079, 0.544], [-3.079, 6.157, 0.544], [0.0, 0.0, 0.544], [0.0, 3.079, 0.544], [0.0, 6.157, 0.544], [0.0, 9.236, 0.544], [3.079, 3.079, 0.544], [3.079, 6.157, 0.544], [-3.079, 4.618, 1.633], [-3.079, 7.696, 1.633], [0.0, 1.539, 1.633], [0.0, 4.618, 1.633], [0.0, 7.696, 1.633], [0.0, 10.775, 1.633], [3.079, 4.618, 1.633], [3.079, 7.696, 1.633], [4.618, 7.696, 2.721], [-1.539, 4.618, 2.721], [-4.618, 4.618, 2.721], [1.539, 1.539, 2.721], [1.539, 4.618, 2.721], [1.539, 7.696, 2.721], [-1.539, 7.696, 2.721], [4.618, 4.618, 2.721], [-1.539, 3.079, 3.81], [-1.539, 6.157, 3.81], [-4.618, 6.157, 3.81], [1.539, 3.079, 3.81], [1.539, 6.157, 3.81], [1.539, 9.236, 3.81], [-1.539, 9.236, 3.81], [4.618, 6.157, 3.81], [0.0, -0.006, 4.896], [0.0, 3.078, 4.898], [-3.082, 3.078, 4.904], [-3.078, 6.154, 4.899], [3.082, 3.078, 4.904], [3.078, 6.154, 4.899], [0.0, 6.154, 4.894], [0.0, 9.238, 4.906], [-0.0, 7.686, 5.983], [0.0, 1.532, 5.983], [3.071, 7.688, 5.99], [-3.071, 7.688, 5.99], [0.0, 4.618, 5.995], [-3.086, 4.622, 6.001], [3.086, 4.622, 6.001], [-0.0, 10.785, 6.006], [4.616, 7.684, 7.064], [-4.615, 7.684, 7.064], [-1.543, 4.62, 7.081], [1.544, 4.62, 7.081], [1.523, 7.696, 7.085], [-1.522, 7.695, 7.085], [1.533, 10.772, 7.112], [-1.532, 10.773, 7.112], [-1.532, 3.066, 8.146], [1.532, 3.067, 8.145], [1.537, 9.225, 8.15], [-1.537, 9.225, 8.15], [1.529, 6.15, 8.184], [-1.53, 6.15, 8.184], [-4.613, 6.179, 8.204], [4.613, 6.18, 8.205], [3.069, 9.13, 9.162], [-3.069, 9.129, 9.162], [0.0, 3.028, 9.23], [0.0, 6.082, 9.292], [0.001, 0.124, 9.299], [-3.041, 6.245, 9.312], [3.042, 6.242, 9.312], [0.001, 9.186, 9.47], [3.674, 4.486, 10.756], [-3.675, 4.487, 10.753], [0.001, 4.491, 10.97], [-2.669, 7.899, 11.059], [2.667, 7.9, 11.059], [-0.001, 1.622, 11.084], [-0.0, 11.203, 11.305], [0.002, 7.22, 11.691], [1.922, 5.626, 11.885], [-1.919, 5.626, 11.881], [1.693, 3.118, 12.247], [-1.694, 3.116, 12.246], [4.247, 6.395, 12.4], [-4.246, 6.393, 12.4], [-1.416, 9.588, 12.574], [1.418, 9.588, 12.576], [-2.11, 7.458, 13.46], [2.107, 7.456, 13.468], [-0.001, 1.378, 13.501], [-0.006, 11.235, 14.234], [-2.096, 5.008, 14.229], [2.1, 5.008, 14.235], [0.002, 8.123, 14.749], [4.114, 8.136, 14.872], [-4.113, 8.148, 14.864], [0.0, 3.481, 14.88], [-2.036, 9.594, 15.001], [2.039, 9.59, 14.999], [-0.002, 0.919, 15.942], [-2.043, 7.072, 15.899], [2.045, 7.063, 15.917], [0.0, 5.538, 16.118], [4.105, 5.523, 16.225], [-4.103, 5.525, 16.202], [-0.003, 10.179, 16.508], [-2.056, 4.031, 16.511], [2.06, 4.045, 16.525], [0.001, 7.617, 17.402], [4.107, 7.626, 17.426], [-4.108, 7.639, 17.39], [0.012, 2.992, 17.638], [-2.057, 9.114, 17.669], [2.048, 9.125, 17.656], [0.007, 12.184, 18.164], [-2.039, 6.034, 18.14], [2.03, 6.043, 18.182], [-2.035, 3.517, 18.971], [2.054, 3.535, 19.024], [-0.018, 9.67, 18.979], [4.138, 7.122, 19.805], [-4.098, 7.264, 19.752], [-0.038, 7.133, 19.799], [-2.073, 10.225, 20.38], [2.055, 10.204, 20.349], [0.025, 4.064, 20.375], [-2.055, 5.588, 20.518], [2.052, 5.608, 20.577], [0.007, 11.742, 20.533]]}, "structure_relaxed_in_r2scan": {"lattice_angstrom": [[6.157, 6.157, 0.0], [-6.157, 6.157, 0.0], [2.078, -1.684, 36.366]], "species": ["Cu", "Cu", "Cu", "Al", "Cu", "Al", "Al", "Cu", "Cu", "Al", "Al", "Cu", "Cu", "Al", "Al", "Al", "Al", "Cu", "Cu", "Cu", "Cu", "Si", "Si", "Si", "Si", "Si", "Si", "Si", "Si", "C", "C", "C", "C", "C", "C", "C", "C", "Si", "Si", "Si", "Si", "Si", "Si", "Si", "Si", "C", "C", "C", "C", "C", "C", "C", "C", "Si", "Si", "Si", "Si", "Si", "Si", "Si", "Si", "C", "C", "C", "C", "C", "C", "C", "C", "Si", "Si", "Si", "Si", "Si", "Si", "Si", "Si", "C", "C", "C", "C", "C", "C", "C", "C", "Si", "Si", "Si", "Si", "Si", "Si", "Si", "Si", "C", "C", "C", "C", "C", "C", "C", "C", "Si", "Si", "Si", "Si", "Si", "Si", "Si", "Si", "C", "C", "C", "C", "C", "C", "C", "C", "Si", "Si", "Si", "Si", "Si", "Si", "Si", "Si", "C", "C", "C", "C", "C", "C", "C", "C", "Si", "Si", "Si", "Si", "Si", "Si", "Si", "Si", "C", "C", "C", "C", "C", "C", "C", "C", "Si", "Si", "Si", "Si", "Si", "Si", "Si", "Si", "C", "C", "C", "C", "C", "C", "C", "C", "Si", "Si", "Si", "Si", "Si", "Si", "Si", "Al", "Cu", "Cu", "Cu", "Cu", "Cu", "Cu", "Cu", "Al", "Cu", "Cu", "Al", "Al", "Al", "Al", "Al", "Al", "Cu", "Cu", "Cu", "Al", "Al", "Al", "Al", "Al", "Al", "Cu", "Cu", "Cu", "Cu", "Cu", "Cu", "Al", "Al", "Al", "Cu", "Cu", "Cu", "Cu", "Cu", "Cu", "Al", "Al", "Al", "Al", "Al", "Al", "Cu", "Cu", "Cu", "Al", "Al", "Al", "Al", "Al", "Al", "Cu", "Cu", "Cu"], "cartesian_positions_angstrom": [[-4.052, 4.642, -14.968], [4.021, 4.639, -14.952], [-0.012, 4.687, -14.745], [-0.014, 9.505, -14.434], [-0.01, 1.774, -14.458], [2.034, 3.113, -14.22], [-2.057, 3.118, -14.228], [-2.012, 7.786, -14.274], [1.978, 7.792, -14.272], [4.47, 6.452, -13.35], [-4.475, 6.454, -13.352], [-2.045, 5.445, -13.167], [2.034, 5.452, -13.19], [-0.012, 7.146, -12.711], [2.022, 9.918, -12.633], [-2.044, 9.918, -12.618], [0.0, 4.116, -12.24], [2.857, 7.699, -12.044], [-2.86, 7.696, -12.041], [-0.003, 1.564, -12.056], [-0.003, 11.139, -11.964], [1.856, 4.636, -10.39], [-1.862, 4.638, -10.387], [-4.568, 7.703, -10.393], [4.566, 7.704, -10.393], [-1.433, 7.718, -10.298], [1.434, 7.719, -10.296], [-4.387, 4.608, -10.28], [4.393, 4.609, -10.278], [1.576, 3.079, -9.292], [-1.574, 3.079, -9.291], [-1.536, 6.153, -9.263], [1.538, 6.152, -9.263], [-4.6, 6.185, -9.265], [4.6, 6.186, -9.264], [-1.517, 9.24, -9.199], [1.52, 9.24, -9.199], [0.001, 3.092, -8.226], [0.001, 6.128, -8.182], [0.001, 0.009, -8.193], [-3.068, 6.176, -8.157], [3.069, 6.176, -8.157], [-3.076, 9.224, -8.15], [3.077, 9.224, -8.149], [0.001, 9.259, -8.127], [0.0, 1.553, -7.108], [0.001, 4.604, -7.092], [0.001, 7.685, -7.083], [-3.077, 4.623, -7.08], [3.078, 4.622, -7.081], [0.0, 10.801, -7.068], [-3.078, 7.697, -7.059], [3.079, 7.697, -7.059], [1.532, 1.543, -5.992], [-1.531, 1.543, -5.992], [1.537, 4.614, -5.993], [-1.536, 4.615, -5.994], [4.616, 4.628, -5.986], [1.534, 7.694, -5.983], [-4.616, 4.628, -5.986], [-1.533, 7.693, -5.984], [-1.537, 3.079, -4.9], [-1.537, 6.154, -4.899], [-4.619, 6.163, -4.898], [1.538, 3.079, -4.9], [1.537, 6.153, -4.899], [1.537, 9.239, -4.901], [-1.537, 9.238, -4.901], [4.62, 6.163, -4.898], [0.0, 0.0, -3.81], [0.0, 3.079, -3.81], [-3.079, 3.079, -3.81], [-3.079, 6.157, -3.81], [3.079, 3.079, -3.81], [3.079, 6.157, -3.81], [0.0, 6.157, -3.81], [0.0, 9.236, -3.81], [0.0, 1.539, -2.721], [0.0, 4.618, -2.721], [-3.079, 4.618, -2.721], [-3.079, 7.696, -2.721], [3.079, 4.618, -2.721], [3.079, 7.696, -2.721], [0.0, 7.696, -2.721], [0.0, 10.775, -2.721], [1.539, 10.775, -1.633], [1.539, 1.539, -1.633], [4.618, 7.696, -1.633], [-1.539, 4.618, -1.633], [-1.539, 7.696, -1.633], [4.618, 4.618, -1.633], [1.539, 4.618, -1.633], [1.539, 7.696, -1.633], [-4.618, 6.157, -0.544], [1.539, 3.079, -0.544], [-1.539, 3.079, -0.544], [-1.539, 6.157, -0.544], [-1.539, 9.236, -0.544], [4.618, 6.157, -0.544], [1.539, 6.157, -0.544], [1.539, 9.236, -0.544], [-3.079, 3.079, 0.544], [-3.079, 6.157, 0.544], [0.0, 0.0, 0.544], [0.0, 3.079, 0.544], [0.0, 6.157, 0.544], [0.0, 9.236, 0.544], [3.079, 3.079, 0.544], [3.079, 6.157, 0.544], [-3.079, 4.618, 1.633], [-3.079, 7.696, 1.633], [0.0, 1.539, 1.633], [0.0, 4.618, 1.633], [0.0, 7.696, 1.633], [0.0, 10.775, 1.633], [3.079, 4.618, 1.633], [3.079, 7.696, 1.633], [4.618, 7.696, 2.721], [-1.539, 4.618, 2.721], [-4.618, 4.618, 2.721], [1.539, 1.539, 2.721], [1.539, 4.618, 2.721], [1.539, 7.696, 2.721], [-1.539, 7.696, 2.721], [4.618, 4.618, 2.721], [-1.539, 3.079, 3.81], [-1.539, 6.157, 3.81], [-4.618, 6.157, 3.81], [1.539, 3.079, 3.81], [1.539, 6.157, 3.81], [1.539, 9.236, 3.81], [-1.539, 9.236, 3.81], [4.618, 6.157, 3.81], [0.0, -0.005, 4.894], [-0.0, 3.077, 4.895], [-3.082, 3.078, 4.901], [-3.078, 6.154, 4.896], [3.082, 3.078, 4.901], [3.078, 6.154, 4.895], [-0.0, 6.152, 4.892], [-0.0, 9.24, 4.904], [-0.0, 7.685, 5.972], [0.0, 1.532, 5.978], [3.072, 7.688, 5.982], [-3.072, 7.687, 5.983], [-0.0, 4.614, 5.99], [-3.085, 4.622, 5.992], [3.084, 4.622, 5.99], [-0.0, 10.788, 5.998], [4.615, 7.68, 7.056], [-4.615, 7.68, 7.056], [-1.546, 4.616, 7.071], [1.546, 4.616, 7.07], [1.522, 7.695, 7.069], [-1.522, 7.695, 7.07], [1.534, 10.775, 7.1], [-1.536, 10.775, 7.099], [-1.535, 3.058, 8.139], [1.533, 3.059, 8.14], [1.531, 9.224, 8.128], [-1.536, 9.225, 8.126], [1.54, 6.15, 8.166], [-1.538, 6.15, 8.169], [-4.61, 6.179, 8.2], [4.611, 6.178, 8.199], [3.054, 9.144, 9.138], [-3.056, 9.148, 9.139], [-0.002, 3.048, 9.209], [0.004, 6.047, 9.236], [0.001, 0.098, 9.29], [-3.045, 6.219, 9.315], [3.046, 6.224, 9.312], [-0.005, 9.239, 9.435], [3.539, 4.457, 10.804], [-3.549, 4.449, 10.802], [-0.007, 4.496, 10.959], [-2.645, 7.946, 11.034], [2.639, 7.947, 11.037], [-0.008, 1.637, 11.053], [-0.007, 11.249, 11.329], [-0.008, 7.263, 11.539], [1.875, 5.677, 11.923], [-1.888, 5.67, 11.927], [1.664, 3.104, 12.253], [-1.671, 3.105, 12.256], [4.219, 6.455, 12.34], [-4.227, 6.446, 12.341], [-1.444, 9.609, 12.573], [1.45, 9.61, 12.582], [-2.11, 7.474, 13.482], [2.111, 7.465, 13.5], [-0.002, 1.372, 13.498], [-0.0, 11.22, 14.229], [-2.087, 4.993, 14.245], [2.094, 4.983, 14.242], [0.001, 8.148, 14.8], [4.118, 8.152, 14.894], [-4.122, 8.172, 14.878], [-0.005, 3.479, 14.9], [-2.042, 9.606, 14.99], [2.044, 9.598, 14.992], [-0.0, 0.906, 15.933], [-2.041, 7.082, 15.903], [2.044, 7.061, 15.931], [-0.005, 5.539, 16.142], [4.108, 5.518, 16.234], [-4.098, 5.522, 16.206], [-0.002, 10.179, 16.542], [-2.062, 4.02, 16.558], [2.067, 4.04, 16.573], [0.009, 7.604, 17.476], [4.114, 7.614, 17.475], [-4.113, 7.636, 17.416], [0.014, 2.993, 17.652], [-2.052, 9.11, 17.676], [2.045, 9.131, 17.677], [0.022, 12.191, 18.181], [-2.037, 6.043, 18.157], [2.022, 6.055, 18.212], [-2.027, 3.526, 18.998], [2.06, 3.531, 19.063], [-0.024, 9.684, 19.004], [4.16, 7.13, 19.868], [-4.084, 7.245, 19.788], [-0.046, 7.137, 19.878], [-2.069, 10.223, 20.42], [2.056, 10.222, 20.371], [0.034, 4.067, 20.416], [-2.058, 5.588, 20.546], [2.06, 5.604, 20.61], [0.023, 11.74, 20.564]]}}, {"contact_face": "(20-1)", "contact_strains_percent": [2.8, 0.9], "area_angstrom2": 75.8, "formula": "C72Al36Cu37Si81", "electron_barrier_eV": 0.42, "hole_barrier_eV": 1.8, "interface_energy_J_per_m2": 2.18, "rough_electron_barriers_at_the_semiconductors_upper_and_lower_faces_from_the_field_in_its_middle_eV": [0.29, 0.54], "k_mesh": [4, 4, 1], "largest_force_eV_per_angstrom": 0.106, "relaxation_settled": true, "thickest_mixed_layer_angstrom": 0.0, "contact_atoms": 73, "contact_atoms_over_3.6_angstrom_from_the_semiconductors": 51, "structure_from_the_learned_potential": {"lattice_angstrom": [[6.157, 6.157, 0.0], [-6.157, 6.157, 0.0], [2.041, -2.969, 35.61]], "species": ["Cu", "Cu", "Cu", "Cu", "Cu", "Cu", "Al", "Al", "Al", "Al", "Al", "Cu", "Cu", "Al", "Cu", "Cu", "Cu", "Cu", "Cu", "Si", "Si", "Si", "Si", "Si", "Si", "Si", "Si", "C", "C", "C", "C", "C", "C", "C", "C", "Si", "Si", "Si", "Si", "Si", "Si", "Si", "Si", "C", "C", "C", "C", "C", "C", "C", "C", "Si", "Si", "Si", "Si", "Si", "Si", "Si", "Si", "C", "C", "C", "C", "C", "C", "C", "C", "Si", "Si", "Si", "Si", "Si", "Si", "Si", "Si", "C", "C", "C", "C", "C", "C", "C", "C", "Si", "Si", "Si", "Si", "Si", "Si", "Si", "Si", "C", "C", "C", "C", "C", "C", "C", "C", "Si", "Si", "Si", "Si", "Si", "Si", "Si", "Si", "C", "C", "C", "C", "C", "C", "C", "C", "Si", "Si", "Si", "Si", "Si", "Si", "Si", "Si", "C", "C", "C", "C", "C", "C", "C", "C", "Si", "Si", "Si", "Si", "Si", "Si", "Si", "Si", "C", "C", "C", "C", "C", "C", "C", "C", "Si", "Si", "Si", "Si", "Si", "Si", "Si", "Si", "C", "C", "C", "C", "C", "C", "C", "C", "Si", "Si", "Si", "Si", "Si", "Si", "Si", "Si", "Si", "Cu", "Al", "Al", "Al", "Al", "Al", "Al", "Cu", "Cu", "Cu", "Cu", "Cu", "Cu", "Cu", "Cu", "Al", "Al", "Al", "Al", "Al", "Al", "Al", "Al", "Al", "Cu", "Cu", "Cu", "Cu", "Cu", "Cu", "Al", "Al", "Al", "Cu", "Cu", "Cu", "Al", "Al", "Al", "Cu", "Cu", "Cu", "Cu", "Cu", "Cu", "Al", "Al", "Al", "Al", "Al", "Al", "Al", "Al", "Al"], "cartesian_positions_angstrom": [[3.084, 8.264, -14.451], [-3.074, 6.613, -14.328], [-1.016, 8.283, -14.274], [1.026, 2.12, -14.272], [5.096, 6.633, -14.053], [1.069, 6.629, -14.057], [-1.194, 3.145, -13.311], [1.204, 9.301, -13.311], [-3.071, 9.106, -13.067], [-5.067, 5.779, -13.015], [-1.081, 5.78, -12.998], [1.028, 4.308, -12.822], [-1.018, 10.47, -12.825], [3.083, 5.664, -12.568], [-3.078, 4.492, -12.098], [0.13, 1.628, -12.024], [-0.124, 7.791, -12.025], [3.081, 8.039, -12.031], [-3.088, 7.001, -11.898], [1.144, 4.61, -10.421], [-1.149, 10.768, -10.422], [1.489, 7.724, -10.358], [-1.485, 1.567, -10.358], [-1.35, 4.639, -10.333], [1.351, 10.795, -10.336], [-4.619, 7.67, -10.269], [-1.542, 7.668, -10.275], [1.512, 6.149, -9.316], [4.642, 6.149, -9.316], [1.535, 3.108, -9.287], [-1.535, 9.264, -9.289], [1.536, 9.243, -9.247], [-1.536, 3.086, -9.247], [-4.615, 6.146, -9.196], [-1.545, 6.147, -9.197], [3.078, 6.142, -8.24], [3.079, 3.115, -8.205], [-3.078, 3.087, -8.177], [-0.003, 9.238, -8.161], [0.003, 3.081, -8.16], [6.147, 6.162, -8.152], [0.008, 6.161, -8.153], [-3.079, 6.149, -8.136], [3.079, 7.682, -7.116], [3.078, 4.634, -7.103], [-3.078, 7.722, -7.095], [0.003, 7.702, -7.075], [-0.003, 1.545, -7.073], [-0.01, 10.777, -7.074], [0.009, 4.619, -7.074], [-3.079, 4.609, -7.064], [1.548, 7.694, -5.996], [4.61, 7.694, -5.995], [-1.542, 7.705, -5.99], [-4.614, 7.706, -5.99], [4.61, 4.622, -5.991], [1.547, 4.623, -5.991], [-1.536, 4.616, -5.982], [1.536, 10.772, -5.982], [-1.541, 3.075, -4.9], [-1.541, 6.162, -4.902], [-4.618, 6.162, -4.902], [1.541, 3.085, -4.9], [1.542, 6.159, -4.901], [1.54, 9.232, -4.9], [-1.542, 9.241, -4.9], [4.615, 6.158, -4.901], [0.0, 0.0, -3.81], [0.0, 3.079, -3.81], [-3.079, 3.079, -3.81], [-3.079, 6.157, -3.81], [3.079, 3.079, -3.81], [3.079, 6.157, -3.81], [0.0, 6.157, -3.81], [0.0, 9.236, -3.81], [0.0, 1.539, -2.721], [0.0, 4.618, -2.721], [-3.079, 4.618, -2.721], [-3.079, 7.696, -2.721], [3.079, 4.618, -2.721], [3.079, 7.696, -2.721], [0.0, 7.696, -2.721], [0.0, 10.775, -2.721], [1.539, 10.775, -1.633], [1.539, 1.539, -1.633], [4.618, 7.696, -1.633], [-1.539, 4.618, -1.633], [-1.539, 7.696, -1.633], [4.618, 4.618, -1.633], [1.539, 4.618, -1.633], [1.539, 7.696, -1.633], [-4.618, 6.157, -0.544], [1.539, 3.079, -0.544], [-1.539, 3.079, -0.544], [-1.539, 6.157, -0.544], [-1.539, 9.236, -0.544], [4.618, 6.157, -0.544], [1.539, 6.157, -0.544], [1.539, 9.236, -0.544], [-3.079, 3.079, 0.544], [-3.079, 6.157, 0.544], [0.0, 0.0, 0.544], [0.0, 3.079, 0.544], [0.0, 6.157, 0.544], [0.0, 9.236, 0.544], [3.079, 3.079, 0.544], [3.079, 6.157, 0.544], [-3.079, 4.618, 1.633], [-3.079, 7.696, 1.633], [0.0, 1.539, 1.633], [0.0, 4.618, 1.633], [0.0, 7.696, 1.633], [0.0, 10.775, 1.633], [3.079, 4.618, 1.633], [3.079, 7.696, 1.633], [4.618, 7.696, 2.721], [-1.539, 4.618, 2.721], [-4.618, 4.618, 2.721], [1.539, 1.539, 2.721], [1.539, 4.618, 2.721], [1.539, 7.696, 2.721], [-1.539, 7.696, 2.721], [4.618, 4.618, 2.721], [-1.539, 3.079, 3.81], [-1.539, 6.157, 3.81], [-4.618, 6.157, 3.81], [1.539, 3.079, 3.81], [1.539, 6.157, 3.81], [1.539, 9.236, 3.81], [-1.539, 9.236, 3.81], [4.618, 6.157, 3.81], [0.0, 0.002, 4.898], [0.0, 3.072, 4.895], [-3.078, 3.072, 4.9], [-3.078, 6.163, 4.902], [3.079, 3.071, 4.893], [3.079, 6.16, 4.902], [0.001, 6.16, 4.897], [0.0, 9.228, 4.894], [3.079, 4.607, 5.973], [-0.006, 10.769, 5.977], [0.006, 4.612, 5.977], [-3.078, 4.612, 5.984], [-0.006, 7.696, 6.003], [0.007, 1.539, 6.003], [-3.079, 7.704, 6.009], [3.08, 7.699, 6.018], [-1.529, 4.617, 7.056], [1.53, 10.775, 7.056], [-1.547, 10.755, 7.058], [1.548, 4.597, 7.06], [1.524, 7.69, 7.104], [-1.521, 1.533, 7.104], [-1.539, 7.707, 7.107], [1.54, 1.55, 7.109], [4.612, 6.12, 8.151], [1.545, 6.121, 8.151], [-4.61, 6.157, 8.152], [-1.546, 6.157, 8.151], [1.502, 9.242, 8.172], [-1.503, 3.086, 8.172], [-1.549, 9.245, 8.203], [1.55, 3.088, 8.208], [-3.079, 3.242, 9.144], [-0.009, 5.892, 9.21], [0.011, 12.049, 9.211], [3.079, 5.998, 9.23], [-3.077, 6.059, 9.25], [-0.022, 9.514, 9.326], [3.081, 3.207, 9.327], [0.021, 3.357, 9.328], [3.077, 7.766, 10.818], [-3.081, 4.511, 10.953], [-0.619, 1.254, 11.213], [0.616, 7.411, 11.217], [-3.087, 7.619, 11.372], [-0.786, 4.919, 11.511], [0.778, 11.068, 11.514], [3.072, 4.636, 11.535], [-0.987, 9.261, 11.619], [0.97, 3.108, 11.623], [-1.082, 7.123, 12.956], [5.057, 5.325, 12.964], [-5.088, 7.122, 12.962], [1.089, 5.326, 12.965], [3.071, 7.003, 12.988], [-3.087, 5.435, 13.055], [-3.088, 3.242, 14.036], [-1.037, 9.411, 14.182], [1.02, 3.251, 14.176], [-1.015, 1.212, 14.286], [1.0, 7.371, 14.285], [-3.081, 7.366, 14.404], [-1.013, 5.236, 14.598], [-5.159, 5.234, 14.601], [3.07, 5.219, 14.654], [-1.039, 3.089, 15.813], [3.073, 3.085, 15.884], [1.022, 9.246, 15.818], [1.01, 1.422, 15.831], [-1.022, 7.584, 15.839], [3.071, 7.604, 15.796], [1.014, 3.874, 17.092], [-1.026, 10.028, 17.126], [-3.085, 3.867, 17.056], [-5.146, 5.345, 17.139], [-1.034, 5.344, 17.132], [3.079, 5.35, 17.156], [5.12, 6.824, 17.17], [-3.08, 6.797, 17.203], [1.024, 6.806, 17.148], [-1.035, 3.088, 18.44], [-3.077, 9.232, 18.455], [1.017, 9.226, 18.424], [1.029, 1.443, 18.43], [-1.025, 7.603, 18.44], [3.057, 7.602, 18.422], [3.079, 5.403, 19.637], [-5.15, 5.396, 19.628], [-1.033, 5.473, 19.632], [1.042, 3.384, 19.884], [-1.026, 9.397, 20.01], [-3.108, 3.392, 19.867], [-1.038, 1.334, 20.195], [-3.131, 7.47, 20.207], [1.068, 7.474, 20.197]]}, "structure_relaxed_in_r2scan": {"lattice_angstrom": [[6.157, 6.157, 0.0], [-6.157, 6.157, 0.0], [2.084, -2.964, 35.679]], "species": ["Cu", "Cu", "Cu", "Cu", "Cu", "Cu", "Al", "Al", "Al", "Al", "Al", "Cu", "Cu", "Al", "Cu", "Cu", "Cu", "Cu", "Cu", "Si", "Si", "Si", "Si", "Si", "Si", "Si", "Si", "C", "C", "C", "C", "C", "C", "C", "C", "Si", "Si", "Si", "Si", "Si", "Si", "Si", "Si", "C", "C", "C", "C", "C", "C", "C", "C", "Si", "Si", "Si", "Si", "Si", "Si", "Si", "Si", "C", "C", "C", "C", "C", "C", "C", "C", "Si", "Si", "Si", "Si", "Si", "Si", "Si", "Si", "C", "C", "C", "C", "C", "C", "C", "C", "Si", "Si", "Si", "Si", "Si", "Si", "Si", "Si", "C", "C", "C", "C", "C", "C", "C", "C", "Si", "Si", "Si", "Si", "Si", "Si", "Si", "Si", "C", "C", "C", "C", "C", "C", "C", "C", "Si", "Si", "Si", "Si", "Si", "Si", "Si", "Si", "C", "C", "C", "C", "C", "C", "C", "C", "Si", "Si", "Si", "Si", "Si", "Si", "Si", "Si", "C", "C", "C", "C", "C", "C", "C", "C", "Si", "Si", "Si", "Si", "Si", "Si", "Si", "Si", "C", "C", "C", "C", "C", "C", "C", "C", "Si", "Si", "Si", "Si", "Si", "Si", "Si", "Si", "Si", "Cu", "Al", "Al", "Al", "Al", "Al", "Al", "Cu", "Cu", "Cu", "Cu", "Cu", "Cu", "Cu", "Cu", "Al", "Al", "Al", "Al", "Al", "Al", "Al", "Al", "Al", "Cu", "Cu", "Cu", "Cu", "Cu", "Cu", "Al", "Al", "Al", "Cu", "Cu", "Cu", "Al", "Al", "Al", "Cu", "Cu", "Cu", "Cu", "Cu", "Cu", "Al", "Al", "Al", "Al", "Al", "Al", "Al", "Al", "Al"], "cartesian_positions_angstrom": [[3.06, 8.265, -14.468], [-3.103, 6.542, -14.34], [-1.001, 8.208, -14.316], [0.964, 2.06, -14.338], [5.025, 6.605, -13.979], [1.099, 6.598, -13.988], [-1.224, 3.075, -13.263], [1.207, 9.229, -13.23], [-3.098, 9.156, -13.4], [-5.099, 5.725, -12.974], [-1.087, 5.722, -12.999], [0.996, 4.229, -12.821], [-1.023, 10.385, -12.823], [3.064, 5.498, -12.422], [-3.083, 4.499, -12.04], [0.261, 1.677, -12.027], [-0.256, 7.798, -12.022], [3.081, 7.926, -12.06], [-3.07, 7.128, -11.968], [1.156, 4.602, -10.415], [-1.156, 10.758, -10.418], [1.447, 7.733, -10.39], [-1.449, 1.574, -10.391], [-1.353, 4.646, -10.313], [1.353, 10.801, -10.31], [-4.561, 7.672, -10.246], [-1.589, 7.673, -10.242], [1.5, 6.163, -9.328], [4.659, 6.162, -9.33], [1.539, 3.102, -9.265], [-1.536, 9.261, -9.263], [1.529, 9.233, -9.249], [-1.525, 3.076, -9.251], [-4.604, 6.152, -9.18], [-1.549, 6.152, -9.178], [3.08, 6.151, -8.254], [3.08, 3.122, -8.184], [-3.076, 3.08, -8.186], [-0.003, 9.232, -8.15], [0.006, 3.074, -8.152], [6.152, 6.168, -8.149], [0.007, 6.166, -8.147], [-3.077, 6.144, -8.118], [3.079, 7.683, -7.116], [3.079, 4.645, -7.1], [-3.077, 7.72, -7.08], [0.004, 7.7, -7.062], [-0.002, 1.543, -7.061], [-0.007, 10.778, -7.071], [0.01, 4.618, -7.071], [-3.078, 4.601, -7.062], [1.55, 7.693, -5.994], [4.608, 7.693, -5.995], [-1.541, 7.705, -5.984], [-4.614, 7.705, -5.985], [4.612, 4.626, -5.992], [1.547, 4.626, -5.992], [-1.536, 4.613, -5.982], [1.538, 10.77, -5.983], [-1.541, 3.074, -4.899], [-1.541, 6.159, -4.9], [-4.616, 6.158, -4.9], [1.543, 3.086, -4.898], [1.543, 6.158, -4.898], [1.541, 9.23, -4.898], [-1.542, 9.243, -4.898], [4.615, 6.159, -4.898], [0.0, 0.0, -3.81], [0.0, 3.079, -3.81], [-3.079, 3.079, -3.81], [-3.079, 6.157, -3.81], [3.079, 3.079, -3.81], [3.079, 6.157, -3.81], [0.0, 6.157, -3.81], [0.0, 9.236, -3.81], [0.0, 1.539, -2.721], [0.0, 4.618, -2.721], [-3.079, 4.618, -2.721], [-3.079, 7.696, -2.721], [3.079, 4.618, -2.721], [3.079, 7.696, -2.721], [0.0, 7.696, -2.721], [0.0, 10.775, -2.721], [1.539, 10.775, -1.633], [1.539, 1.539, -1.633], [4.618, 7.696, -1.633], [-1.539, 4.618, -1.633], [-1.539, 7.696, -1.633], [4.618, 4.618, -1.633], [1.539, 4.618, -1.633], [1.539, 7.696, -1.633], [-4.618, 6.157, -0.544], [1.539, 3.079, -0.544], [-1.539, 3.079, -0.544], [-1.539, 6.157, -0.544], [-1.539, 9.236, -0.544], [4.618, 6.157, -0.544], [1.539, 6.157, -0.544], [1.539, 9.236, -0.544], [-3.079, 3.079, 0.544], [-3.079, 6.157, 0.544], [0.0, 0.0, 0.544], [0.0, 3.079, 0.544], [0.0, 6.157, 0.544], [0.0, 9.236, 0.544], [3.079, 3.079, 0.544], [3.079, 6.157, 0.544], [-3.079, 4.618, 1.633], [-3.079, 7.696, 1.633], [0.0, 1.539, 1.633], [0.0, 4.618, 1.633], [0.0, 7.696, 1.633], [0.0, 10.775, 1.633], [3.079, 4.618, 1.633], [3.079, 7.696, 1.633], [4.618, 7.696, 2.721], [-1.539, 4.618, 2.721], [-4.618, 4.618, 2.721], [1.539, 1.539, 2.721], [1.539, 4.618, 2.721], [1.539, 7.696, 2.721], [-1.539, 7.696, 2.721], [4.618, 4.618, 2.721], [-1.539, 3.079, 3.81], [-1.539, 6.157, 3.81], [-4.618, 6.157, 3.81], [1.539, 3.079, 3.81], [1.539, 6.157, 3.81], [1.539, 9.236, 3.81], [-1.539, 9.236, 3.81], [4.618, 6.157, 3.81], [-0.001, 0.006, 4.899], [-0.002, 3.074, 4.894], [-3.079, 3.074, 4.898], [-3.079, 6.165, 4.901], [3.078, 3.072, 4.889], [3.079, 6.165, 4.901], [0.001, 6.162, 4.898], [0.001, 9.232, 4.893], [3.078, 4.61, 5.96], [-0.004, 10.771, 5.972], [0.003, 4.613, 5.972], [-3.079, 4.613, 5.975], [-0.002, 7.703, 5.998], [0.001, 1.546, 6.001], [-3.079, 7.707, 6.002], [3.078, 7.705, 6.015], [-1.535, 4.621, 7.049], [1.533, 10.779, 7.049], [-1.55, 10.759, 7.042], [1.549, 4.602, 7.04], [1.526, 7.703, 7.105], [-1.528, 1.545, 7.108], [-1.536, 7.713, 7.095], [1.535, 1.556, 7.098], [4.612, 6.122, 8.134], [1.543, 6.123, 8.129], [-4.616, 6.162, 8.134], [-1.545, 6.163, 8.132], [1.509, 9.258, 8.182], [-1.51, 3.101, 8.184], [-1.552, 9.251, 8.193], [1.552, 3.098, 8.195], [-3.08, 3.261, 9.184], [-0.01, 5.89, 9.195], [0.007, 12.04, 9.203], [3.075, 5.989, 9.206], [-3.08, 6.116, 9.215], [-0.033, 9.555, 9.311], [3.08, 3.186, 9.317], [0.031, 3.401, 9.312], [3.074, 7.735, 10.789], [-3.085, 4.64, 10.919], [-0.624, 1.215, 11.211], [0.613, 7.379, 11.201], [-3.09, 7.579, 11.346], [-0.808, 4.913, 11.536], [0.802, 11.065, 11.558], [3.071, 4.649, 11.48], [-0.963, 9.26, 11.584], [0.942, 3.1, 11.591], [-1.078, 7.141, 12.945], [5.049, 5.324, 12.961], [-5.092, 7.144, 12.966], [1.094, 5.329, 12.951], [3.07, 7.032, 12.981], [-3.094, 5.424, 13.084], [-3.082, 3.239, 14.087], [-1.009, 9.412, 14.17], [0.993, 3.261, 14.162], [-1.04, 1.21, 14.299], [1.019, 7.367, 14.301], [-3.07, 7.387, 14.39], [-1.024, 5.249, 14.599], [-5.157, 5.246, 14.62], [3.069, 5.231, 14.634], [-1.046, 3.099, 15.824], [3.077, 3.105, 15.868], [1.03, 9.254, 15.847], [1.005, 1.43, 15.825], [-1.008, 7.595, 15.852], [3.069, 7.605, 15.87], [1.018, 3.858, 17.135], [-1.021, 10.016, 17.172], [-3.083, 3.857, 17.117], [-5.137, 5.346, 17.174], [-1.033, 5.347, 17.136], [3.085, 5.34, 17.176], [5.123, 6.813, 17.178], [-3.069, 6.795, 17.185], [1.022, 6.783, 17.155], [-1.031, 3.05, 18.422], [-3.059, 9.196, 18.463], [1.018, 9.198, 18.448], [1.043, 1.415, 18.441], [-1.009, 7.568, 18.502], [3.043, 7.553, 18.492], [3.109, 5.371, 19.702], [-5.146, 5.38, 19.686], [-1.007, 5.381, 19.608], [1.056, 3.33, 19.916], [-1.016, 9.409, 20.042], [-3.108, 3.329, 19.923], [-1.014, 1.314, 20.195], [-3.095, 7.463, 20.282], [1.043, 7.457, 20.286]]}}, {"contact_face": "(11-1)", "contact_strains_percent": [0.8, -4.0], "area_angstrom2": 75.8, "formula": "C72Al43Cu46Si80", "electron_barrier_eV": 0.41, "hole_barrier_eV": 1.81, "interface_energy_J_per_m2": 2.22, "k_mesh": [4, 2, 1], "largest_force_eV_per_angstrom": 0.086, "relaxation_settled": true, "thickest_mixed_layer_angstrom": 0.0, "contact_atoms": 89, "contact_atoms_over_3.6_angstrom_from_the_semiconductors": 62, "structure_from_the_learned_potential": {"lattice_angstrom": [[-6.157, 0.0, 0.0], [-3.079, -12.314, 0.0], [2.295, 1.787, 37.758]], "species": ["Al", "Al", "Cu", "Cu", "Al", "Al", "Al", "Al", "Al", "Cu", "Al", "Al", "Cu", "Cu", "Cu", "Al", "Cu", "Cu", "Cu", "Cu", "Si", "Si", "Si", "Si", "Si", "Si", "Si", "Si", "C", "C", "C", "C", "C", "C", "C", "C", "Si", "Si", "Si", "Si", "Si", "Si", "Si", "Si", "C", "C", "C", "C", "C", "C", "C", "C", "Si", "Si", "Si", "Si", "Si", "Si", "Si", "Si", "C", "C", "C", "C", "C", "C", "C", "C", "Si", "Si", "Si", "Si", "Si", "Si", "Si", "Si", "C", "C", "C", "C", "C", "C", "C", "C", "Si", "Si", "Si", "Si", "Si", "Si", "Si", "Si", "C", "C", "C", "C", "C", "C", "C", "C", "Si", "Si", "Si", "Si", "Si", "Si", "Si", "Si", "C", "C", "C", "C", "C", "C", "C", "C", "Si", "Si", "Si", "Si", "Si", "Si", "Si", "Si", "C", "C", "C", "C", "C", "C", "C", "C", "Si", "Si", "Si", "Si", "Si", "Si", "Si", "Si", "C", "C", "C", "C", "C", "C", "C", "C", "Si", "Si", "Si", "Si", "Si", "Si", "Si", "Si", "C", "C", "C", "C", "C", "C", "C", "C", "Si", "Si", "Si", "Si", "Si", "Si", "Si", "Si", "Cu", "Al", "Cu", "Cu", "Cu", "Cu", "Al", "Cu", "Cu", "Al", "Al", "Al", "Al", "Cu", "Al", "Al", "Cu", "Al", "Cu", "Al", "Al", "Cu", "Cu", "Al", "Al", "Cu", "Cu", "Cu", "Cu", "Al", "Al", "Cu", "Cu", "Al", "Al", "Al", "Al", "Cu", "Cu", "Al", "Al", "Cu", "Cu", "Al", "Al", "Cu", "Cu", "Cu", "Cu", "Al", "Al", "Cu", "Cu", "Al", "Al", "Al", "Al", "Cu", "Cu", "Al", "Al", "Cu", "Cu", "Al", "Al", "Cu", "Cu", "Cu", "Cu"], "cartesian_positions_angstrom": [[-3.213, -9.393, -14.836], [-1.688, -3.166, -14.588], [-5.772, -1.71, -14.629], [-7.274, -7.945, -14.473], [-5.261, -6.272, -14.353], [-3.637, -0.305, -14.286], [-4.079, -12.201, -13.625], [-1.908, -5.787, -13.574], [-4.269, -3.374, -13.514], [-7.681, -10.42, -13.463], [-5.436, -9.271, -13.351], [-2.844, -7.982, -12.411], [-6.14, -4.616, -12.208], [-3.992, -5.705, -12.312], [-2.292, -3.849, -12.239], [-6.276, -2.046, -12.215], [-6.22, -7.212, -12.201], [-2.972, -1.507, -12.176], [-3.466, -10.38, -12.15], [-5.954, -11.326, -12.102], [-7.744, -10.773, -10.53], [-4.726, -7.644, -10.413], [-4.493, -1.546, -10.376], [-7.578, -7.676, -10.351], [-1.695, -1.558, -10.285], [-4.772, -4.624, -10.311], [-1.334, -4.59, -10.281], [-4.658, -10.783, -10.298], [-7.68, -9.253, -9.327], [-7.728, -12.291, -9.323], [-4.638, -9.205, -9.292], [-1.545, -6.152, -9.252], [-4.592, -3.072, -9.256], [-1.541, 0.0, -9.233], [-4.621, -6.164, -9.229], [-1.52, -3.07, -9.184], [-3.072, -9.23, -8.223], [-6.148, 0.004, -8.183], [-6.171, -9.238, -8.191], [-6.19, -12.302, -8.189], [-3.08, -6.156, -8.168], [-3.075, -3.085, -8.143], [-6.129, -3.06, -8.141], [-6.16, -6.154, -8.146], [-3.078, -10.761, -7.109], [-3.077, -7.707, -7.103], [-6.168, -10.772, -7.097], [-3.088, -1.525, -7.086], [-6.168, -7.707, -7.089], [-6.15, -4.611, -7.066], [-6.145, -1.519, -7.07], [-3.081, -4.625, -7.069], [-4.62, -10.77, -6.004], [-4.62, -7.704, -6.0], [-7.702, -10.765, -5.995], [-1.541, -1.532, -5.991], [-7.702, -7.699, -5.994], [-1.54, -4.617, -5.981], [-4.614, -1.53, -5.98], [-4.614, -4.62, -5.974], [-7.699, -9.231, -4.902], [-1.54, -6.161, -4.9], [-1.539, -3.074, -4.901], [-4.618, -9.237, -4.907], [-4.617, -6.167, -4.902], [-4.617, -3.073, -4.896], [-4.618, 0.01, -4.901], [-1.539, 0.007, -4.908], [-6.157, -12.314, -3.81], [-6.157, -9.236, -3.81], [-6.157, -6.157, -3.81], [-3.079, -12.314, -3.81], [-3.079, -9.236, -3.81], [-3.079, -6.157, -3.81], [-3.079, -3.079, -3.81], [-6.157, -3.079, -3.81], [-6.157, -10.775, -2.721], [-6.157, -7.696, -2.721], [-6.157, -4.618, -2.721], [-3.079, -10.775, -2.721], [-3.079, -7.696, -2.721], [-3.079, -4.618, -2.721], [-3.079, -1.539, -2.721], [-6.157, -1.539, -2.721], [-1.539, -1.539, -1.633], [-4.618, -10.775, -1.633], [-4.618, -7.696, -1.633], [-4.618, -1.539, -1.633], [-7.696, -10.775, -1.633], [-7.696, -7.696, -1.633], [-1.539, -4.618, -1.633], [-4.618, -4.618, -1.633], [-1.539, 0.0, -0.544], [-4.618, -9.236, -0.544], [-4.618, -6.157, -0.544], [-4.618, 0.0, -0.544], [-7.696, -9.236, -0.544], [-1.539, -6.157, -0.544], [-1.539, -3.079, -0.544], [-4.618, -3.079, -0.544], [-6.157, -3.079, 0.544], [-3.079, -12.314, 0.544], [-3.079, -9.236, 0.544], [-3.079, -3.079, 0.544], [-6.157, -12.314, 0.544], [-6.157, -9.236, 0.544], [-6.157, -6.157, 0.544], [-3.079, -6.157, 0.544], [-6.157, -1.539, 1.633], [-3.079, -10.775, 1.633], [-3.079, -7.696, 1.633], [-3.079, -1.539, 1.633], [-6.157, -10.775, 1.633], [-6.157, -7.696, 1.633], [-6.157, -4.618, 1.633], [-3.079, -4.618, 1.633], [-4.618, -4.618, 2.721], [-4.618, -1.539, 2.721], [-7.696, -10.775, 2.721], [-1.539, -4.618, 2.721], [-1.539, -1.539, 2.721], [-4.618, -10.775, 2.721], [-4.618, -7.696, 2.721], [-7.696, -7.696, 2.721], [-4.618, -3.079, 3.81], [-7.696, -12.314, 3.81], [-7.696, -9.236, 3.81], [-1.539, -3.079, 3.81], [-4.618, -12.314, 3.81], [-4.618, -9.236, 3.81], [-4.618, -6.157, 3.81], [-1.539, -6.157, 3.81], [-3.079, -6.16, 4.896], [-3.077, -3.068, 4.893], [-6.158, -12.321, 4.903], [-6.157, -6.15, 4.892], [-6.154, -3.074, 4.896], [-3.076, -12.311, 4.901], [-3.078, -9.24, 4.905], [-6.16, -9.249, 4.9], [-6.168, -7.697, 5.961], [-3.075, -4.612, 5.971], [-6.138, -1.537, 5.985], [-3.076, -1.535, 6.008], [-3.085, -7.702, 6.003], [-6.151, -4.611, 6.001], [-3.084, -10.775, 6.019], [-6.161, -10.794, 6.019], [-4.658, -7.694, 7.063], [-1.512, -1.544, 7.069], [-7.676, -7.685, 7.072], [-1.558, -4.611, 7.078], [-4.587, -4.605, 7.082], [-4.621, -1.545, 7.102], [-7.704, -10.788, 7.123], [-4.621, -10.79, 7.127], [-4.624, -6.155, 8.126], [-1.53, -3.072, 8.144], [-7.667, -9.223, 8.171], [-1.551, -6.147, 8.178], [-4.672, -9.221, 8.185], [-1.502, -0.037, 8.198], [-4.584, -3.084, 8.205], [-4.644, -0.02, 8.227], [-3.089, -8.914, 9.139], [-6.15, -5.936, 9.204], [-3.068, -0.209, 9.244], [-3.105, -6.408, 9.234], [-6.156, -3.22, 9.24], [-3.029, -2.817, 9.278], [-6.182, -9.286, 9.363], [-6.165, -0.143, 9.4], [-5.75, -11.137, 11.063], [-3.13, -10.416, 11.052], [-6.159, -4.628, 11.135], [-6.229, -1.954, 11.166], [-3.184, -7.86, 11.211], [-3.793, -5.493, 11.278], [-5.651, -7.17, 11.311], [-2.205, -3.601, 11.351], [-7.142, -9.045, 11.557], [-3.033, -1.258, 11.627], [-1.781, -5.975, 12.474], [-4.351, -3.486, 12.489], [-0.744, -0.05, 12.589], [-7.643, -11.222, 12.671], [-5.084, -9.567, 12.813], [-0.867, -3.015, 13.365], [-4.971, -1.342, 13.479], [-2.528, -8.969, 13.495], [-6.484, -7.589, 13.678], [-4.395, -6.076, 13.673], [-6.017, -12.256, 14.149], [-5.051, -3.777, 14.838], [-6.642, -9.91, 14.799], [-6.755, -5.425, 14.927], [-8.52, -11.473, 14.904], [-2.981, -2.396, 14.721], [-4.497, -8.413, 14.92], [-2.443, -6.922, 14.983], [-0.912, -0.898, 14.99], [-4.742, -10.683, 16.06], [-3.146, -4.651, 15.95], [-2.561, -9.309, 16.122], [-1.032, -3.2, 16.029], [-6.471, -7.905, 16.294], [-4.914, -1.697, 16.167], [-2.3, -1.246, 16.995], [-3.792, -7.359, 17.074], [-3.136, -12.106, 17.209], [-1.554, -5.948, 17.249], [-7.154, -10.673, 17.369], [-5.571, -4.49, 17.346], [-6.313, -2.15, 18.263], [-7.835, -8.316, 18.358], [-1.912, -3.753, 18.413], [-3.448, -9.908, 18.452], [-4.235, -0.691, 18.38], [-5.749, -6.821, 18.468], [-3.673, -5.347, 18.554], [-5.221, -11.498, 18.512], [-5.909, -9.139, 19.522], [-4.418, -3.023, 19.466], [-3.766, -7.716, 19.657], [-2.269, -1.552, 19.573], [-7.693, -6.263, 19.844], [-6.188, -0.14, 19.78], [-6.604, -11.894, 20.548], [-5.039, -5.823, 20.664], [-4.352, -10.501, 20.774], [-2.801, -4.331, 20.797], [-8.323, -9.095, 20.862], [-6.855, -2.855, 20.882], [-1.379, -0.561, 21.851], [-2.875, -6.664, 21.903], [-3.224, -2.079, 21.861], [-4.568, -8.346, 22.01], [-8.572, -11.384, 21.937], [-6.99, -5.164, 22.072], [-4.938, -3.712, 21.928], [-6.431, -9.91, 22.099]]}, "structure_relaxed_in_r2scan": {"lattice_angstrom": [[-6.157, 0.0, 0.0], [-3.079, -12.314, 0.0], [2.339, 1.846, 37.702]], "species": ["Al", "Al", "Cu", "Cu", "Al", "Al", "Al", "Al", "Al", "Cu", "Al", "Al", "Cu", "Cu", "Cu", "Al", "Cu", "Cu", "Cu", "Cu", "Si", "Si", "Si", "Si", "Si", "Si", "Si", "Si", "C", "C", "C", "C", "C", "C", "C", "C", "Si", "Si", "Si", "Si", "Si", "Si", "Si", "Si", "C", "C", "C", "C", "C", "C", "C", "C", "Si", "Si", "Si", "Si", "Si", "Si", "Si", "Si", "C", "C", "C", "C", "C", "C", "C", "C", "Si", "Si", "Si", "Si", "Si", "Si", "Si", "Si", "C", "C", "C", "C", "C", "C", "C", "C", "Si", "Si", "Si", "Si", "Si", "Si", "Si", "Si", "C", "C", "C", "C", "C", "C", "C", "C", "Si", "Si", "Si", "Si", "Si", "Si", "Si", "Si", "C", "C", "C", "C", "C", "C", "C", "C", "Si", "Si", "Si", "Si", "Si", "Si", "Si", "Si", "C", "C", "C", "C", "C", "C", "C", "C", "Si", "Si", "Si", "Si", "Si", "Si", "Si", "Si", "C", "C", "C", "C", "C", "C", "C", "C", "Si", "Si", "Si", "Si", "Si", "Si", "Si", "Si", "C", "C", "C", "C", "C", "C", "C", "C", "Si", "Si", "Si", "Si", "Si", "Si", "Si", "Si", "Cu", "Al", "Cu", "Cu", "Cu", "Cu", "Al", "Cu", "Cu", "Al", "Al", "Al", "Al", "Cu", "Al", "Al", "Cu", "Al", "Cu", "Al", "Al", "Cu", "Cu", "Al", "Al", "Cu", "Cu", "Cu", "Cu", "Al", "Al", "Cu", "Cu", "Al", "Al", "Al", "Al", "Cu", "Cu", "Al", "Al", "Cu", "Cu", "Al", "Al", "Cu", "Cu", "Cu", "Cu", "Al", "Al", "Cu", "Cu", "Al", "Al", "Al", "Al", "Cu", "Cu", "Al", "Al", "Cu", "Cu", "Al", "Al", "Cu", "Cu", "Cu", "Cu"], "cartesian_positions_angstrom": [[-3.245, -9.445, -14.751], [-1.763, -3.21, -14.557], [-5.857, -1.768, -14.616], [-7.315, -7.98, -14.471], [-5.353, -6.298, -14.351], [-3.686, -0.437, -14.248], [-4.151, -12.278, -13.605], [-1.873, -5.807, -13.538], [-4.316, -3.33, -13.483], [-7.699, -10.539, -13.431], [-5.498, -9.29, -13.363], [-2.895, -7.97, -12.379], [-6.169, -4.638, -12.156], [-4.053, -5.737, -12.381], [-2.398, -3.92, -12.196], [-6.352, -2.096, -12.182], [-6.25, -7.243, -12.187], [-2.936, -1.534, -12.15], [-3.509, -10.389, -12.191], [-5.946, -11.339, -12.112], [-7.731, -10.788, -10.53], [-4.704, -7.639, -10.418], [-4.52, -1.555, -10.393], [-7.589, -7.672, -10.34], [-1.68, -1.553, -10.26], [-4.666, -4.622, -10.341], [-1.382, -4.573, -10.276], [-4.661, -10.785, -10.31], [-7.684, -9.254, -9.338], [-7.73, -12.302, -9.326], [-4.643, -9.203, -9.304], [-1.534, -6.142, -9.256], [-4.584, -3.079, -9.259], [-1.538, 0.003, -9.232], [-4.605, -6.158, -9.241], [-1.512, -3.069, -9.172], [-3.075, -9.229, -8.225], [-6.145, 0.001, -8.182], [-6.172, -9.234, -8.196], [-6.191, -12.301, -8.19], [-3.076, -6.155, -8.165], [-3.071, -3.088, -8.14], [-6.119, -3.062, -8.142], [-6.144, -6.154, -8.152], [-3.078, -10.762, -7.108], [-3.071, -7.706, -7.098], [-6.165, -10.766, -7.096], [-3.087, -1.526, -7.082], [-6.164, -7.703, -7.085], [-6.143, -4.615, -7.068], [-6.138, -1.524, -7.067], [-3.075, -4.626, -7.062], [-4.618, -10.771, -6.005], [-4.615, -7.705, -5.999], [-7.702, -10.764, -5.998], [-1.537, -1.529, -5.994], [-7.698, -7.7, -5.991], [-1.532, -4.617, -5.983], [-4.612, -1.529, -5.977], [-4.611, -4.622, -5.976], [-7.698, -9.234, -4.9], [-1.538, -6.159, -4.9], [-1.539, -3.073, -4.902], [-4.617, -9.238, -4.905], [-4.616, -6.165, -4.9], [-4.616, -3.077, -4.896], [-4.617, 0.011, -4.899], [-1.538, 0.007, -4.906], [-6.157, -12.314, -3.81], [-6.157, -9.236, -3.81], [-6.157, -6.157, -3.81], [-3.079, -12.314, -3.81], [-3.079, -9.236, -3.81], [-3.079, -6.157, -3.81], [-3.079, -3.079, -3.81], [-6.157, -3.079, -3.81], [-6.157, -10.775, -2.721], [-6.157, -7.696, -2.721], [-6.157, -4.618, -2.721], [-3.079, -10.775, -2.721], [-3.079, -7.696, -2.721], [-3.079, -4.618, -2.721], [-3.079, -1.539, -2.721], [-6.157, -1.539, -2.721], [-1.539, -1.539, -1.633], [-4.618, -10.775, -1.633], [-4.618, -7.696, -1.633], [-4.618, -1.539, -1.633], [-7.696, -10.775, -1.633], [-7.696, -7.696, -1.633], [-1.539, -4.618, -1.633], [-4.618, -4.618, -1.633], [-1.539, 0.0, -0.544], [-4.618, -9.236, -0.544], [-4.618, -6.157, -0.544], [-4.618, 0.0, -0.544], [-7.696, -9.236, -0.544], [-1.539, -6.157, -0.544], [-1.539, -3.079, -0.544], [-4.618, -3.079, -0.544], [-6.157, -3.079, 0.544], [-3.079, -12.314, 0.544], [-3.079, -9.236, 0.544], [-3.079, -3.079, 0.544], [-6.157, -12.314, 0.544], [-6.157, -9.236, 0.544], [-6.157, -6.157, 0.544], [-3.079, -6.157, 0.544], [-6.157, -1.539, 1.633], [-3.079, -10.775, 1.633], [-3.079, -7.696, 1.633], [-3.079, -1.539, 1.633], [-6.157, -10.775, 1.633], [-6.157, -7.696, 1.633], [-6.157, -4.618, 1.633], [-3.079, -4.618, 1.633], [-4.618, -4.618, 2.721], [-4.618, -1.539, 2.721], [-7.696, -10.775, 2.721], [-1.539, -4.618, 2.721], [-1.539, -1.539, 2.721], [-4.618, -10.775, 2.721], [-4.618, -7.696, 2.721], [-7.696, -7.696, 2.721], [-4.618, -3.079, 3.81], [-7.696, -12.314, 3.81], [-7.696, -9.236, 3.81], [-1.539, -3.079, 3.81], [-4.618, -12.314, 3.81], [-4.618, -9.236, 3.81], [-4.618, -6.157, 3.81], [-1.539, -6.157, 3.81], [-3.079, -6.163, 4.9], [-3.075, -3.074, 4.897], [-6.156, -12.316, 4.906], [-6.157, -6.15, 4.896], [-6.153, -3.083, 4.899], [-3.076, -12.312, 4.904], [-3.08, -9.241, 4.909], [-6.161, -9.25, 4.904], [-6.174, -7.697, 5.96], [-3.069, -4.617, 5.972], [-6.132, -1.544, 5.978], [-3.064, -1.537, 5.998], [-3.089, -7.705, 6.003], [-6.15, -4.614, 6.003], [-3.085, -10.777, 6.014], [-6.158, -10.792, 6.019], [-4.667, -7.696, 7.06], [-1.501, -1.544, 7.065], [-7.682, -7.693, 7.075], [-1.554, -4.613, 7.081], [-4.582, -4.612, 7.076], [-4.607, -1.548, 7.091], [-7.706, -10.792, 7.112], [-4.618, -10.791, 7.128], [-4.635, -6.16, 8.116], [-1.509, -3.069, 8.142], [-7.679, -9.236, 8.164], [-1.561, -6.155, 8.18], [-4.692, -9.222, 8.19], [-1.478, -0.043, 8.201], [-4.559, -3.086, 8.195], [-4.629, -0.021, 8.21], [-3.099, -8.934, 9.136], [-6.156, -5.925, 9.191], [-3.05, -0.18, 9.229], [-3.13, -6.388, 9.237], [-6.13, -3.22, 9.227], [-3.004, -2.828, 9.273], [-6.208, -9.316, 9.358], [-6.132, -0.146, 9.388], [-5.771, -11.138, 11.093], [-3.14, -10.41, 11.059], [-6.17, -4.593, 11.121], [-6.088, -1.95, 11.145], [-3.214, -7.857, 11.197], [-3.758, -5.46, 11.27], [-5.651, -7.11, 11.321], [-2.219, -3.528, 11.375], [-7.14, -9.024, 11.528], [-3.234, -1.249, 11.566], [-1.784, -5.965, 12.486], [-4.364, -3.492, 12.527], [-0.792, -0.098, 12.516], [-7.672, -11.153, 12.689], [-5.064, -9.467, 12.768], [-0.878, -2.992, 13.336], [-5.014, -1.312, 13.497], [-2.521, -8.906, 13.492], [-6.485, -7.566, 13.676], [-4.405, -6.053, 13.659], [-6.037, -12.23, 14.11], [-5.073, -3.768, 14.844], [-6.64, -9.894, 14.797], [-6.78, -5.403, 14.925], [-8.53, -11.454, 14.9], [-3.009, -2.377, 14.678], [-4.514, -8.42, 14.929], [-2.476, -6.885, 14.974], [-0.954, -0.856, 14.975], [-4.759, -10.703, 16.053], [-3.159, -4.632, 15.938], [-2.572, -9.275, 16.103], [-1.069, -3.163, 15.99], [-6.497, -7.879, 16.272], [-4.943, -1.684, 16.144], [-2.318, -1.245, 16.977], [-3.798, -7.35, 17.067], [-3.138, -12.113, 17.206], [-1.561, -5.945, 17.252], [-7.175, -10.644, 17.367], [-5.576, -4.449, 17.302], [-6.325, -2.135, 18.242], [-7.831, -8.313, 18.358], [-1.921, -3.741, 18.406], [-3.446, -9.904, 18.457], [-4.24, -0.702, 18.361], [-5.762, -6.815, 18.47], [-3.701, -5.317, 18.529], [-5.242, -11.482, 18.497], [-5.915, -9.157, 19.509], [-4.451, -3.036, 19.473], [-3.782, -7.689, 19.63], [-2.283, -1.539, 19.548], [-7.711, -6.24, 19.817], [-6.197, -0.135, 19.764], [-6.61, -11.899, 20.531], [-5.026, -5.805, 20.647], [-4.367, -10.518, 20.787], [-2.787, -4.33, 20.808], [-8.335, -9.063, 20.868], [-6.881, -2.831, 20.896], [-1.385, -0.576, 21.826], [-2.85, -6.681, 21.871], [-3.244, -2.067, 21.854], [-4.574, -8.331, 22.008], [-8.57, -11.372, 21.891], [-6.986, -5.17, 22.065], [-4.961, -3.692, 21.89], [-6.438, -9.897, 22.111]]}}, {"contact_face": "(11-1)", "contact_strains_percent": [0.9, -4.0], "area_angstrom2": 75.8, "formula": "C72Al42Cu48Si80", "electron_barrier_eV": 0.55, "hole_barrier_eV": 1.67, "interface_energy_J_per_m2": 2.28, "rough_electron_barriers_at_the_semiconductors_upper_and_lower_faces_from_the_field_in_its_middle_eV": [0.67, 0.43], "k_mesh": [4, 2, 1], "largest_force_eV_per_angstrom": 0.068, "relaxation_settled": true, "thickest_mixed_layer_angstrom": 0.0, "contact_atoms": 90, "contact_atoms_over_3.6_angstrom_from_the_semiconductors": 64, "structure_from_the_learned_potential": {"lattice_angstrom": [[-6.157, 0.0, 0.0], [-3.079, -12.314, 0.0], [-2.16, -6.114, 37.799]], "species": ["Al", "Al", "Cu", "Cu", "Al", "Al", "Al", "Al", "Al", "Al", "Cu", "Al", "Cu", "Cu", "Cu", "Cu", "Cu", "Al", "Cu", "Cu", "Si", "Si", "Si", "Si", "Si", "Si", "Si", "Si", "C", "C", "C", "C", "C", "C", "C", "C", "Si", "Si", "Si", "Si", "Si", "Si", "Si", "Si", "C", "C", "C", "C", "C", "C", "C", "C", "Si", "Si", "Si", "Si", "Si", "Si", "Si", "Si", "C", "C", "C", "C", "C", "C", "C", "C", "Si", "Si", "Si", "Si", "Si", "Si", "Si", "Si", "C", "C", "C", "C", "C", "C", "C", "C", "Si", "Si", "Si", "Si", "Si", "Si", "Si", "Si", "C", "C", "C", "C", "C", "C", "C", "C", "Si", "Si", "Si", "Si", "Si", "Si", "Si", "Si", "C", "C", "C", "C", "C", "C", "C", "C", "Si", "Si", "Si", "Si", "Si", "Si", "Si", "Si", "C", "C", "C", "C", "C", "C", "C", "C", "Si", "Si", "Si", "Si", "Si", "Si", "Si", "Si", "C", "C", "C", "C", "C", "C", "C", "C", "Si", "Si", "Si", "Si", "Si", "Si", "Si", "Si", "C", "C", "C", "C", "C", "C", "C", "C", "Si", "Si", "Si", "Si", "Si", "Si", "Si", "Si", "Cu", "Cu", "Cu", "Al", "Al", "Cu", "Cu", "Cu", "Cu", "Cu", "Al", "Cu", "Cu", "Al", "Al", "Al", "Al", "Al", "Cu", "Cu", "Al", "Al", "Cu", "Cu", "Al", "Al", "Cu", "Cu", "Cu", "Cu", "Al", "Al", "Cu", "Cu", "Al", "Al", "Al", "Al", "Cu", "Cu", "Al", "Al", "Cu", "Cu", "Al", "Al", "Cu", "Cu", "Cu", "Cu", "Al", "Al", "Cu", "Cu", "Al", "Al", "Al", "Al", "Cu", "Cu", "Al", "Al", "Cu", "Cu", "Al", "Al", "Cu", "Cu", "Cu", "Cu"], "cartesian_positions_angstrom": [[-2.615, -8.975, -14.899], [-4.054, -2.72, -14.458], [-2.283, -4.543, -14.631], [-6.792, -10.644, -14.603], [-6.514, -6.447, -14.491], [-1.747, -0.115, -14.146], [-0.785, -2.845, -13.487], [-3.291, -6.515, -13.592], [-4.7, -0.28, -13.437], [-4.855, -9.315, -13.482], [-5.071, -4.75, -13.426], [-7.274, -9.058, -12.695], [-7.326, -5.271, -12.525], [-5.618, -7.21, -12.331], [-3.074, -10.766, -12.172], [-6.04, -11.181, -12.168], [-2.941, -1.492, -12.167], [-3.14, -3.97, -12.094], [-0.367, -0.949, -12.077], [-3.211, -8.208, -11.982], [-4.653, -1.494, -10.447], [-7.604, -7.707, -10.407], [-4.916, -4.598, -10.378], [-4.59, -10.8, -10.366], [-7.679, -10.778, -10.381], [-1.228, -4.625, -10.306], [-1.606, -1.532, -10.282], [-4.698, -7.688, -10.288], [-4.663, -3.032, -9.293], [-4.619, 0.007, -9.278], [-7.679, -6.175, -9.274], [-7.661, -9.243, -9.269], [-4.611, -6.135, -9.259], [-4.623, -9.256, -9.258], [-1.544, -3.076, -9.248], [-4.625, -12.304, -9.211], [-3.11, -3.079, -8.203], [-3.067, -6.144, -8.196], [-3.061, -9.233, -8.187], [-9.228, -12.308, -8.163], [-6.174, -12.31, -8.159], [-6.161, -3.051, -8.158], [-6.15, -6.163, -8.156], [-6.152, -9.25, -8.156], [-3.073, -7.69, -7.102], [-3.083, -4.611, -7.1], [-3.09, -1.545, -7.091], [-3.071, -10.765, -7.085], [-6.159, -4.61, -7.086], [-6.149, -7.703, -7.079], [-6.16, -1.525, -7.068], [-6.162, -10.778, -7.068], [-1.544, -4.611, -5.996], [-7.695, -7.694, -5.992], [-4.608, -7.697, -5.992], [-4.617, -4.618, -5.993], [-1.548, -1.536, -5.989], [-4.615, -10.773, -5.988], [-4.619, -1.539, -5.984], [-7.698, -10.771, -5.981], [-7.698, -9.231, -4.899], [-1.541, -6.152, -4.906], [-1.542, -3.076, -4.902], [-4.615, -9.234, -4.901], [-4.616, -6.157, -4.904], [-4.618, -3.08, -4.901], [-4.619, 0.001, -4.898], [-1.541, 0.002, -4.901], [-6.157, -12.314, -3.81], [-6.157, -9.236, -3.81], [-6.157, -6.157, -3.81], [-3.079, -12.314, -3.81], [-3.079, -9.236, -3.81], [-3.079, -6.157, -3.81], [-3.079, -3.079, -3.81], [-6.157, -3.079, -3.81], [-6.157, -10.775, -2.721], [-6.157, -7.696, -2.721], [-6.157, -4.618, -2.721], [-3.079, -10.775, -2.721], [-3.079, -7.696, -2.721], [-3.079, -4.618, -2.721], [-3.079, -1.539, -2.721], [-6.157, -1.539, -2.721], [-1.539, -1.539, -1.633], [-4.618, -10.775, -1.633], [-4.618, -7.696, -1.633], [-4.618, -1.539, -1.633], [-7.696, -10.775, -1.633], [-7.696, -7.696, -1.633], [-1.539, -4.618, -1.633], [-4.618, -4.618, -1.633], [-1.539, 0.0, -0.544], [-4.618, -9.236, -0.544], [-4.618, -6.157, -0.544], [-4.618, 0.0, -0.544], [-7.696, -9.236, -0.544], [-1.539, -6.157, -0.544], [-1.539, -3.079, -0.544], [-4.618, -3.079, -0.544], [-6.157, -3.079, 0.544], [-3.079, -12.314, 0.544], [-3.079, -9.236, 0.544], [-3.079, -3.079, 0.544], [-6.157, -12.314, 0.544], [-6.157, -9.236, 0.544], [-6.157, -6.157, 0.544], [-3.079, -6.157, 0.544], [-6.157, -1.539, 1.633], [-3.079, -10.775, 1.633], [-3.079, -7.696, 1.633], [-3.079, -1.539, 1.633], [-6.157, -10.775, 1.633], [-6.157, -7.696, 1.633], [-6.157, -4.618, 1.633], [-3.079, -4.618, 1.633], [-4.618, -4.618, 2.721], [-4.618, -1.539, 2.721], [-7.696, -10.775, 2.721], [-1.539, -4.618, 2.721], [-1.539, -1.539, 2.721], [-4.618, -10.775, 2.721], [-4.618, -7.696, 2.721], [-7.696, -7.696, 2.721], [-4.618, -3.079, 3.81], [-7.696, -12.314, 3.81], [-7.696, -9.236, 3.81], [-1.539, -3.079, 3.81], [-4.618, -12.314, 3.81], [-4.618, -9.236, 3.81], [-4.618, -6.157, 3.81], [-1.539, -6.157, 3.81], [-3.081, -6.164, 4.903], [-3.076, -3.088, 4.892], [-6.156, -12.298, 4.898], [-6.156, -6.169, 4.905], [-6.154, -3.083, 4.891], [-3.078, -12.299, 4.901], [-3.081, -9.247, 4.911], [-6.157, -9.241, 4.912], [-3.072, -1.534, 5.947], [-6.144, -1.53, 5.959], [-6.148, -4.626, 5.98], [-3.09, -7.707, 5.995], [-3.075, -4.628, 5.995], [-6.165, -7.711, 6.013], [-3.088, -10.775, 6.034], [-6.157, -10.766, 6.026], [-1.536, -1.531, 7.019], [-4.594, -1.534, 7.031], [-1.518, -4.629, 7.074], [-7.724, -7.707, 7.098], [-4.625, -4.624, 7.085], [-4.617, -7.716, 7.105], [-7.695, -10.77, 7.133], [-4.629, -10.776, 7.156], [-1.512, -3.061, 8.063], [-4.605, -3.065, 8.132], [-4.631, -6.16, 8.159], [-4.576, -0.025, 8.155], [-1.538, -0.041, 8.187], [-1.536, -6.155, 8.182], [-7.755, -9.231, 8.226], [-4.63, -9.235, 8.268], [-6.153, -2.725, 9.161], [-3.028, -3.004, 9.154], [-6.115, -0.292, 9.226], [-3.093, -6.131, 9.244], [-6.158, -6.477, 9.278], [-3.064, -0.265, 9.306], [-6.228, -8.914, 9.309], [-3.102, -9.195, 9.428], [-2.989, -4.503, 10.87], [-3.235, -11.178, 11.032], [-3.29, -7.433, 11.135], [-5.72, -10.729, 11.189], [-6.823, -3.769, 11.235], [-5.144, -5.535, 11.291], [-4.506, -0.597, 11.32], [-2.593, -2.062, 11.26], [-7.481, -9.031, 11.498], [-7.406, -6.191, 11.681], [-0.52, -1.208, 12.452], [-4.699, -3.202, 12.464], [-3.699, -9.39, 12.598], [-5.443, -7.601, 12.486], [-7.872, -11.176, 12.936], [-3.36, -5.462, 13.008], [-8.137, -7.764, 13.546], [-3.496, -1.33, 13.49], [-1.751, -3.312, 13.516], [-6.193, -9.539, 13.73], [-5.97, -5.07, 13.736], [-4.366, -11.278, 13.891], [-3.858, -3.843, 14.844], [-8.489, -9.957, 14.939], [-5.781, -2.468, 14.775], [-4.264, -8.569, 14.922], [-1.923, -5.569, 14.944], [-6.554, -11.682, 14.992], [-1.536, -1.094, 15.007], [-6.205, -7.234, 15.068], [-8.769, -12.1, 16.013], [-4.172, -5.939, 15.999], [-3.807, -1.581, 16.097], [-2.285, -7.735, 16.173], [-1.85, -3.456, 16.227], [-6.481, -9.612, 16.338], [-5.344, -12.142, 17.097], [-6.914, -5.98, 17.107], [-6.51, -1.726, 17.21], [-4.966, -7.856, 17.282], [-4.642, -3.519, 17.32], [-3.101, -9.666, 17.403], [-2.614, -2.22, 18.32], [-7.22, -8.356, 18.401], [-4.548, -0.838, 18.428], [-3.001, -6.989, 18.506], [-6.849, -3.906, 18.442], [-5.308, -10.05, 18.492], [-3.393, -11.765, 18.579], [-4.928, -5.602, 18.548], [-7.543, -10.453, 19.565], [-2.913, -4.328, 19.52], [-5.664, -12.248, 19.636], [-7.17, -6.106, 19.68], [-0.652, -1.851, 19.805], [-5.242, -7.978, 19.879], [-4.132, -10.478, 20.643], [-5.649, -4.359, 20.611], [-5.3, -0.095, 20.774], [-3.724, -6.233, 20.876], [-3.422, -1.88, 20.829], [-7.98, -8.03, 20.959], [-1.409, -0.582, 21.814], [-5.955, -6.76, 21.958], [-6.422, -11.487, 21.954], [-1.723, -5.363, 22.018], [-5.591, -2.3, 21.978], [-4.046, -8.397, 22.062], [-8.333, -10.091, 22.147], [-3.664, -3.98, 22.024]]}, "structure_relaxed_in_r2scan": {"lattice_angstrom": [[-6.157, 0.0, 0.0], [-3.079, -12.314, 0.0], [-2.112, -6.176, 37.722]], "species": ["Al", "Al", "Cu", "Cu", "Al", "Al", "Al", "Al", "Al", "Al", "Cu", "Al", "Cu", "Cu", "Cu", "Cu", "Cu", "Al", "Cu", "Cu", "Si", "Si", "Si", "Si", "Si", "Si", "Si", "Si", "C", "C", "C", "C", "C", "C", "C", "C", "Si", "Si", "Si", "Si", "Si", "Si", "Si", "Si", "C", "C", "C", "C", "C", "C", "C", "C", "Si", "Si", "Si", "Si", "Si", "Si", "Si", "Si", "C", "C", "C", "C", "C", "C", "C", "C", "Si", "Si", "Si", "Si", "Si", "Si", "Si", "Si", "C", "C", "C", "C", "C", "C", "C", "C", "Si", "Si", "Si", "Si", "Si", "Si", "Si", "Si", "C", "C", "C", "C", "C", "C", "C", "C", "Si", "Si", "Si", "Si", "Si", "Si", "Si", "Si", "C", "C", "C", "C", "C", "C", "C", "C", "Si", "Si", "Si", "Si", "Si", "Si", "Si", "Si", "C", "C", "C", "C", "C", "C", "C", "C", "Si", "Si", "Si", "Si", "Si", "Si", "Si", "Si", "C", "C", "C", "C", "C", "C", "C", "C", "Si", "Si", "Si", "Si", "Si", "Si", "Si", "Si", "C", "C", "C", "C", "C", "C", "C", "C", "Si", "Si", "Si", "Si", "Si", "Si", "Si", "Si", "Cu", "Cu", "Cu", "Al", "Al", "Cu", "Cu", "Cu", "Cu", "Cu", "Al", "Cu", "Cu", "Al", "Al", "Al", "Al", "Al", "Cu", "Cu", "Al", "Al", "Cu", "Cu", "Al", "Al", "Cu", "Cu", "Cu", "Cu", "Al", "Al", "Cu", "Cu", "Al", "Al", "Al", "Al", "Cu", "Cu", "Al", "Al", "Cu", "Cu", "Al", "Al", "Cu", "Cu", "Cu", "Cu", "Al", "Al", "Cu", "Cu", "Al", "Al", "Al", "Al", "Cu", "Cu", "Al", "Al", "Cu", "Cu", "Al", "Al", "Cu", "Cu", "Cu", "Cu"], "cartesian_positions_angstrom": [[-2.646, -8.913, -14.776], [-4.118, -2.657, -14.393], [-2.312, -4.524, -14.636], [-6.77, -10.631, -14.62], [-6.47, -6.437, -14.464], [-1.785, -0.132, -14.096], [-0.952, -2.84, -13.475], [-3.466, -6.437, -13.608], [-4.636, -0.165, -13.338], [-4.931, -9.272, -13.502], [-5.233, -4.667, -13.313], [-7.335, -9.298, -12.588], [-7.476, -5.404, -12.523], [-5.835, -7.328, -12.223], [-3.22, -10.785, -12.173], [-5.893, -11.199, -12.139], [-2.934, -1.527, -12.146], [-3.19, -4.004, -12.105], [-0.316, -1.0, -12.088], [-3.195, -8.165, -12.086], [-4.65, -1.506, -10.44], [-7.653, -7.696, -10.426], [-4.919, -4.59, -10.348], [-4.555, -10.806, -10.308], [-7.728, -10.792, -10.394], [-1.242, -4.634, -10.323], [-1.577, -1.525, -10.29], [-4.611, -7.699, -10.322], [-4.653, -3.037, -9.284], [-4.612, -0.002, -9.28], [-7.683, -6.179, -9.277], [-7.663, -9.236, -9.29], [-4.605, -6.146, -9.278], [-4.617, -9.246, -9.256], [-1.537, -3.081, -9.266], [-4.616, -12.317, -9.199], [-3.101, -3.081, -8.204], [-3.066, -6.142, -8.196], [-3.054, -9.229, -8.186], [-9.219, -12.316, -8.157], [-6.169, -12.313, -8.159], [-6.159, -3.056, -8.159], [-6.149, -6.178, -8.168], [-6.156, -9.248, -8.17], [-3.071, -7.687, -7.098], [-3.08, -4.612, -7.098], [-3.086, -1.548, -7.087], [-3.065, -10.766, -7.084], [-6.156, -4.62, -7.092], [-6.149, -7.707, -7.079], [-6.155, -1.534, -7.063], [-6.16, -10.776, -7.073], [-1.541, -4.614, -5.998], [-7.694, -7.694, -5.993], [-4.608, -7.698, -5.994], [-4.616, -4.621, -5.996], [-1.546, -1.539, -5.989], [-4.614, -10.773, -5.993], [-4.615, -1.544, -5.983], [-7.693, -10.771, -5.982], [-7.697, -9.231, -4.899], [-1.54, -6.154, -4.905], [-1.54, -3.079, -4.903], [-4.614, -9.235, -4.902], [-4.616, -6.158, -4.905], [-4.617, -3.084, -4.9], [-4.617, -0.0, -4.898], [-1.54, 0.001, -4.902], [-6.157, -12.314, -3.81], [-6.157, -9.236, -3.81], [-6.157, -6.157, -3.81], [-3.079, -12.314, -3.81], [-3.079, -9.236, -3.81], [-3.079, -6.157, -3.81], [-3.079, -3.079, -3.81], [-6.157, -3.079, -3.81], [-6.157, -10.775, -2.721], [-6.157, -7.696, -2.721], [-6.157, -4.618, -2.721], [-3.079, -10.775, -2.721], [-3.079, -7.696, -2.721], [-3.079, -4.618, -2.721], [-3.079, -1.539, -2.721], [-6.157, -1.539, -2.721], [-1.539, -1.539, -1.633], [-4.618, -10.775, -1.633], [-4.618, -7.696, -1.633], [-4.618, -1.539, -1.633], [-7.696, -10.775, -1.633], [-7.696, -7.696, -1.633], [-1.539, -4.618, -1.633], [-4.618, -4.618, -1.633], [-1.539, 0.0, -0.544], [-4.618, -9.236, -0.544], [-4.618, -6.157, -0.544], [-4.618, 0.0, -0.544], [-7.696, -9.236, -0.544], [-1.539, -6.157, -0.544], [-1.539, -3.079, -0.544], [-4.618, -3.079, -0.544], [-6.157, -3.079, 0.544], [-3.079, -12.314, 0.544], [-3.079, -9.236, 0.544], [-3.079, -3.079, 0.544], [-6.157, -12.314, 0.544], [-6.157, -9.236, 0.544], [-6.157, -6.157, 0.544], [-3.079, -6.157, 0.544], [-6.157, -1.539, 1.633], [-3.079, -10.775, 1.633], [-3.079, -7.696, 1.633], [-3.079, -1.539, 1.633], [-6.157, -10.775, 1.633], [-6.157, -7.696, 1.633], [-6.157, -4.618, 1.633], [-3.079, -4.618, 1.633], [-4.618, -4.618, 2.721], [-4.618, -1.539, 2.721], [-7.696, -10.775, 2.721], [-1.539, -4.618, 2.721], [-1.539, -1.539, 2.721], [-4.618, -10.775, 2.721], [-4.618, -7.696, 2.721], [-7.696, -7.696, 2.721], [-4.618, -3.079, 3.81], [-7.696, -12.314, 3.81], [-7.696, -9.236, 3.81], [-1.539, -3.079, 3.81], [-4.618, -12.314, 3.81], [-4.618, -9.236, 3.81], [-4.618, -6.157, 3.81], [-1.539, -6.157, 3.81], [-3.082, -6.159, 4.902], [-3.078, -3.087, 4.893], [-6.158, -12.296, 4.901], [-6.157, -6.167, 4.905], [-6.156, -3.08, 4.894], [-3.078, -12.301, 4.904], [-3.081, -9.248, 4.914], [-6.158, -9.242, 4.915], [-3.078, -1.532, 5.945], [-6.149, -1.53, 5.964], [-6.155, -4.624, 5.978], [-3.088, -7.703, 5.989], [-3.08, -4.626, 5.994], [-6.169, -7.71, 6.013], [-3.088, -10.778, 6.037], [-6.157, -10.765, 6.032], [-1.547, -1.532, 7.018], [-4.598, -1.53, 7.036], [-1.523, -4.625, 7.075], [-7.729, -7.705, 7.098], [-4.632, -4.621, 7.08], [-4.614, -7.712, 7.095], [-7.698, -10.771, 7.14], [-4.628, -10.777, 7.164], [-1.53, -3.057, 8.066], [-4.61, -3.063, 8.135], [-4.63, -6.16, 8.149], [-4.58, -0.027, 8.164], [-1.548, -0.051, 8.193], [-1.539, -6.151, 8.193], [-7.759, -9.229, 8.228], [-4.624, -9.226, 8.269], [-6.166, -2.736, 9.151], [-3.041, -3.048, 9.158], [-6.124, -0.298, 9.236], [-3.108, -6.102, 9.233], [-6.147, -6.469, 9.278], [-3.071, -0.209, 9.317], [-6.224, -8.916, 9.296], [-3.101, -9.188, 9.432], [-2.97, -4.513, 10.903], [-3.255, -11.165, 11.05], [-3.265, -7.384, 11.14], [-5.734, -10.728, 11.175], [-6.78, -3.744, 11.252], [-5.131, -5.543, 11.266], [-4.513, -0.564, 11.311], [-2.642, -2.087, 11.251], [-7.469, -8.992, 11.466], [-7.389, -6.174, 11.716], [-0.563, -1.192, 12.423], [-4.669, -3.208, 12.472], [-3.686, -9.332, 12.58], [-5.434, -7.573, 12.503], [-7.84, -11.115, 12.918], [-3.375, -5.492, 13.033], [-8.088, -7.768, 13.543], [-3.504, -1.316, 13.484], [-1.816, -3.329, 13.445], [-6.166, -9.517, 13.73], [-5.975, -5.046, 13.732], [-4.328, -11.245, 13.866], [-3.861, -3.833, 14.851], [-8.47, -9.948, 14.936], [-5.787, -2.467, 14.726], [-4.245, -8.566, 14.928], [-1.917, -5.546, 14.953], [-6.536, -11.653, 14.97], [-1.519, -1.062, 14.973], [-6.164, -7.186, 15.054], [-8.762, -12.076, 16.004], [-4.16, -5.93, 15.993], [-3.804, -1.555, 16.061], [-2.259, -7.703, 16.142], [-1.837, -3.437, 16.192], [-6.464, -9.588, 16.318], [-5.34, -12.144, 17.072], [-6.907, -5.96, 17.086], [-6.488, -1.734, 17.159], [-4.942, -7.865, 17.279], [-4.621, -3.509, 17.309], [-3.064, -9.646, 17.386], [-2.598, -2.227, 18.287], [-7.2, -8.35, 18.375], [-4.536, -0.844, 18.393], [-2.985, -6.985, 18.506], [-6.844, -3.901, 18.423], [-5.293, -10.045, 18.465], [-3.377, -11.754, 18.558], [-4.907, -5.594, 18.516], [-7.532, -10.446, 19.538], [-2.912, -4.331, 19.508], [-5.663, -12.244, 19.59], [-7.148, -6.088, 19.652], [-0.634, -1.838, 19.759], [-5.229, -7.96, 19.852], [-4.121, -10.504, 20.6], [-5.618, -4.368, 20.564], [-5.282, -0.115, 20.75], [-3.719, -6.253, 20.924], [-3.386, -1.868, 20.822], [-7.964, -8.018, 20.931], [-1.392, -0.604, 21.789], [-5.974, -6.8, 21.935], [-6.416, -11.462, 21.902], [-1.693, -5.35, 22.008], [-5.591, -2.333, 21.935], [-4.063, -8.436, 21.996], [-8.322, -10.078, 22.116], [-3.619, -3.96, 21.955]]}}], "notes_on_the_results": {"notes": ["the search could add or remove atoms at the chemical potentials given, as if from a reservoir, and the interface energy includes what that gained; had the two crystals been their only source, with pure elements left over, the same cells would give 2.59 J/m², or less if those elements reacted in turn"]}, "run_times": ["structure search with the learned potential PET-MAD, 4 runs (226 to 242 atoms): 1,095 to 1,499 s each on 16 vCPUs (AMD EPYC, Intel Xeon).", "r²SCAN relaxation in our DFT code, 4 runs (226 to 242 atoms): 168 to 346 s each on 16 vCPUs (AMD EPYC, Intel Xeon).", "r²SCAN single point in our DFT code (231 atoms): 1,310 s on 16 vCPUs (AMD EPYC).", "r²SCAN single point in our DFT code, 3 runs (226 to 242 atoms): 146 to 226 s each on 16 vCPUs (AMD EPYC)."]}